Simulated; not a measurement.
{"formula": "RbCoRhSe3", "space_group": "P2_1/m", "property": "altermagnetism and spin splitting", "method": {"name": "r²SCAN", "program": "dft", "known_error": "Its classing of a given order agreed with a second analysis for all 137 antiferromagnets in our tests, so it is as sure as the calculated order and structure."}, "notes": ["These values belong to the calculated collinear order, which may well not be the real one, and another order would have others.", "In the calculated order, spins are opposed in half of the Co–Co pairs at 2.64 Å and in all at 3.80 Å. The real crystal's pattern can be another.", "The remaining notes are on the crystal's structure and ground state.", "r²SCAN's large moments can open a gap in a chalcogenide or pnictide of Fe, Co or Ni that is really a metal, as FeSe is, though a real gap may also be over twice as wide.", "r²SCAN can choose the wrong magnetic order, or give one to a crystal that really has none."], "caution": "The crystal's structure or ground state is in some doubt; see the notes after the results.", "structure": {"cell": {"a": 8.679, "b": 3.802, "c": 9.746, "beta": 115.28}, "sites": [["Rb", "2e", 0.2341, 0.25, 0.255], ["Co", "2e", 0.0826, 0.25, 0.5983], ["Rh", "2e", 0.6729, 0.25, 0.1526], ["Se", "2e", 0.1327, 0.25, 0.8561], ["Se", "2e", 0.525, 0.25, 0.8723], ["Se", "2e", 0.7718, 0.25, 0.4436]], "relaxed_in": "r²SCAN", "starting_structure": "a calculated one from the Alexandria database"}, "values": {"is_altermagnet": false, "largest_spin_moment_within_a_sphere_μB": 2.18}, "ground_state": {"method": "r²SCAN", "program": "dft", "energy_above_hull_meV_per_atom": 5, "magnetic_order": "antiferromagnetic"}, "notes_on_the_results": {"notes": ["It isn't an altermagnet, since a translation takes one spin's atoms to the other's, which makes the two spins' bands the same at every k-point. None of the orders that were searched is one.", "The remaining notes are on the crystal's structure and ground state.", "In its magnetic order, a distortion strains the crystal by up to 1.2% and shifts atoms by up to 0.08 Å, which is averaged out in the structure that is given."]}}